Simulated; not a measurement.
{"defect": "a vacancy of O", "place": "4.4 Å from the electrode's outer plane at interface 2, in the monoclinic HfO₂", "stack": "monoclinic HfO₂(010) between TiN(001) electrodes with 7.5 more O per nm²", "series": ["A vacancy of O (3-fold in the interior), in a stack of monoclinic HfO₂(010) between TiN(001) electrodes with 7.5 more O per nm², by its depth"], "model": "The clean cell has 304 atoms and an area of 107 Å², with sides of 10.6 and 10.7 Å. It repeats the electrode and the oxide with no vacuum, so it's a shorted capacitor with two interfaces, whose outer planes of metal are 21.9 Å apart. The electrode is 5 atomic planes of rock-salt TiN(001). It's strained by +2.5% and −3.0% in the plane, to fit the oxide, which has r²SCAN's lattice. The oxide has 8 O atoms beyond its formula for each interface. From interface 1 to 2, its planes of 8 cations have 16, 16, 16, 16, 16, 16, 16 and 16 O atoms before, between and after them. The learned potential PET-MAD annealed its faces from 2200 K, with springs that kept the electrode whole and the layers from mixing. r²SCAN took the lowest of 3 such stacks, tried 14 local disturbances on it (none of the last round lowered it by over 0.06 eV), and relaxed its atoms and period. It is one model, and a real interface has many structures.", "method": "Plane-wave PAW DFT, with waves that fade out about a cutoff of 510 eV and end at 561, a shifted 2×2×1 k-mesh and 0.2 eV of Gaussian smearing, extrapolated to none. The meta-GGA r²SCAN and the screened hybrid HSE06 each relaxed all the atoms, and the meta-GGA LAK is a single point on r²SCAN's structures. Each functional's last run had a search for lower electronic states, and a free spin unless a note says otherwise. A hybrid gives the oxide the widest gap of these, and is the least suited to the metal. The learned potential PET-MAD relaxed 8 starts at this site. r²SCAN relaxed 1 of the resulting forms and the unrelaxed site, and then the lowest with its ions moved as for a higher and a lower charge. HSE06 began from r²SCAN's lowest, from any near rival of another charge, from the unrelaxed site, and with those moves if a level lay near the Fermi level. Before r²SCAN's lowest form was chosen, another learned potential relaxed 64 distortions of the best so far, which gave no new form to try. The lattice is the clean stack's. Every formation energy includes r²SCAN's step to a 4×4×1 mesh, which is −0.07 eV. The oxide's band edges are its bulk's in the same functional, lined up by the potential at its inner atoms. The cell is neutral, so any charge on the defect comes from the electrodes, whose Fermi level sets it. Every value is for this cell's 9.4 × 10¹³ defects per cm², with no correction to a lone defect. Inside the oxide that density favours smaller charges, lowers a positive defect's levels and raises a negative one's. No value has vibrations or temperature.", "known_errors": "Against 10 measured barriers for electrons, in stacks with stoichiometric interfaces, HSE06 was 1.34 eV off on average (42% of their size), mostly too low. That failed our check, as it did no better between like cases than predicting no change. Against 8 measured barriers for electrons, in stacks with oxidised interfaces, HSE06 was 0.80 eV off on average (25% of their size), mostly too low. That failed our check, as it did no better between like cases than predicting no change. A defect's shift of the barrier had the measured sign in 9 of 9 cases in HSE06, as a median over sites, though 7 of those medians were under 0.1 eV. No formation energy or size of a shift was checked. Where this model's barriers differ from a real gate's, a defect inside the oxide can take another charge there, and its energy differs by about its charge times that. In r²SCAN, doubling the cell's area (at one k-point) lowered the formation energies of charged defects inside the oxide by 0.07 to 0.21 eV in HfO₂ (four cases, averaging 3.5% of their mean size) and by 0.4 to 0.5 eV in SiO₂ (three, 23%). It moved two in amorphous Al₂O₃ by −0.1 and +0.7 eV, the second of which had rebuilt the small cell's glass, and two at an interface by up to 0.06 eV. A harder search, from other random starts, agreed within 0.02 eV in 22 of 23 sampled cases, and lowered one O vacancy in a glass by 1.4 eV (23%). Both used only PET-MAD. Further starts from another learned potential lowered 5 of 50 cases by over 0.1 eV, by a median of 0.4 eV (19%) and up to 4.8, and the method says whether this case had those. No search annealed, so a lower form can still be missed, above all in a glass.", "notes": ["In HSE06 the spins of far atoms differ from the clean stack's, which adds noise to that energy."], "conventions": "A formation energy exchanges atoms with O₂ molecules. Edges and peaks count from the Fermi level, and the near atoms' places from the defect, with z rising through the oxide from interface 1 to 2. The barrier runs from the Fermi level to the oxide's conduction edge, and HSE06's is for its own relaxed stack. The bands' shift fades towards a far electrode because the two are shorted. The barrier's shift follows that of the bands back to the nearer interface, and a positive one raises the electrode's effective work function. A peak is one in the density of Kohn–Sham states on the oxide's atoms near the defect, between −5 and +2.8 eV, and isn't a charge transition level. An orbital of both spins that lay wholly on those atoms would count as two states. The energy of moving this site's O atom elsewhere is the vacancy's formation energy plus that of the O in its new place, in a separate cell with r²SCAN's structure, so the two don't interact. A negative scavenging energy means that the electrode's interior would take it. An O that is added at the interface often takes another's site and pushes that one along it or into the oxide, so its energy depends on this model's structure.", "the_site_in_the_clean_stack_in_r²SCAN": [{"atom": "O269", "bonds_angstrom": ["Hf 2.00", "Hf 2.08", "Hf 2.12"], "bader_charge": -1.33}], "formation_energy_eV": {"HSE06": 4.67, "LAK": 4.96, "r²SCAN": 4.81}, "scavenging_energies_eV": {"on an inner site of the electrode's N, which is pushed towards the interface or into it": {"HSE06": 4.09, "LAK": 4.38, "r²SCAN": 4.11}, "in a vacancy of N that the electrode already has": {"HSE06": -0.08, "LAK": -0.23, "r²SCAN": -0.37}}, "moving_its_O_to_the_nearer_interface_eV": {"HSE06": 2.4, "LAK": 2.71, "r²SCAN": 2.5}, "electron_barrier_of_the_clean_interface_eV": {"HSE06": 2.16, "LAK": 2.04, "r²SCAN": 1.93}, "shift_of_that_barrier_eV": {"HSE06": -0.56, "LAK": -0.54, "r²SCAN": -0.53}, "agreement_of_the_functionals": {"formation_energy": "the same sign in all, with a spread of 0.29 eV, or 6% of its mean size", "shift_of_the_barrier": "the same sign in all, with a spread of 0.03 eV, or 6% of its mean size"}, "relaxed_structure": {"HSE06": {"bonds_angstrom": {"Hf253": {"O245": 2.01, "O238": 2.05, "O268": 2.06, "O241": 2.07, "O263": 2.13, "O257": 2.17}, "Hf277": {"O281": 1.98, "O298": 2.02, "O300": 2.04, "O287": 2.06, "O265": 2.12, "O257": 2.19}, "Hf273": {"O281": 1.99, "O285": 2.02, "O258": 2.13, "O297": 2.16, "O263": 2.24, "O304": 2.25, "O267": 2.35}}, "distances_across_the_vacancy_angstrom": {"Hf277–Hf273": {"now": 3.68, "clean": 3.34}, "Hf253–Hf277": {"now": 3.69, "clean": 3.42}, "Hf253–Hf273": {"now": 3.94, "clean": 3.58}}, "largest_move_of_a_host_atom_angstrom": {"within 5 Å": 0.47, "beyond": 0.15}, "near_atoms_angstrom": {"O263": [-0.2, -2.02, -0.06], "O281": [-0.49, 0.55, 1.9], "Hf253": [1.28, -1.16, -1.34], "Hf273": [-1.61, -1.0, 1.34], "Hf277": [1.32, 1.22, 1.48], "O257": [2.45, 0.16, -0.07], "O258": [-2.53, 0.1, -0.23], "O245": [1.22, 0.64, -2.21], "O261": [-1.05, 2.62, -0.24], "O265": [1.65, 2.66, -0.04], "O304": [0.01, -1.96, 2.57], "Hf250": [-2.33, 1.68, -1.57], "O300": [2.08, -0.36, 2.53], "O241": [-0.07, -2.04, -2.64], "O233": [-1.37, 0.59, -2.99], "O268": [2.42, -2.4, -0.16], "Hf279": [1.14, -3.19, 1.35], "O267": [-2.87, -2.38, -0.07], "O287": [0.53, 2.76, 2.6], "O297": [-3.13, 0.02, 2.49], "O285": [-2.33, -2.57, 2.4], "O238": [2.57, -1.97, -2.71], "O298": [2.82, 2.19, 2.42]}}, "r²SCAN": {"bonds_angstrom": {"Hf253": {"O245": 2.0, "O268": 2.05, "O238": 2.05, "O241": 2.07, "O263": 2.13, "O257": 2.18}, "Hf277": {"O281": 1.99, "O298": 2.01, "O300": 2.04, "O287": 2.06, "O265": 2.11, "O257": 2.21}, "Hf273": {"O281": 2.0, "O285": 2.03, "O258": 2.12, "O297": 2.15, "O263": 2.24, "O304": 2.24, "O267": 2.34}}, "distances_across_the_vacancy_angstrom": {"Hf277–Hf273": {"now": 3.68, "clean": 3.34}, "Hf253–Hf277": {"now": 3.68, "clean": 3.42}, "Hf253–Hf273": {"now": 3.95, "clean": 3.58}}, "largest_move_of_a_host_atom_angstrom": {"within 5 Å": 0.47, "beyond": 0.14}}}, "other_minima_without_the_electronic_search": {"HSE06": [{"eV_higher": 0.67, "spin_in_the_oxide_muB": 0.9}]}, "electrons": {"HSE06": {"oxide_edges_nearest_the_defect_in_the_clean_stack_eV": {"valence": -3.52, "conduction": 2.16}, "those_edges_as_the_layer_of_defects_shifts_them_eV": {"valence": -3.88, "conduction": 1.8}, "peaks_that_it_adds_in_that_gap": "none found", "bader_electrons_gained_by_the_electrode": 0.76, "bader_charges": {"Hf253": 2.73, "Hf277": 2.69, "Hf273": 2.76}, "their_changes_from_the_clean_stack": {"Hf253": -0.03, "Hf277": -0.05, "Hf273": -0.04}, "spin_on_the_near_atoms_muB": 0.0, "shift_of_the_oxide's_bands_eV_by_distance_from_that_interface": {"5 Å": -0.36, "9 Å": -0.36, "12 Å": -0.28, "15 Å": -0.2, "18 Å": -0.12}}, "LAK": {"oxide_edges_nearest_the_defect_in_the_clean_stack_eV": {"valence": -2.76, "conduction": 2.04}, "those_edges_as_the_layer_of_defects_shifts_them_eV": {"valence": -3.12, "conduction": 1.68}, "peaks_that_it_adds_in_that_gap": "none found", "bader_electrons_gained_by_the_electrode": 0.74, "bader_charges": {"Hf253": 2.73, "Hf277": 2.7, "Hf273": 2.76}, "their_changes_from_the_clean_stack": {"Hf253": -0.04, "Hf277": -0.05, "Hf273": -0.03}, "spin_on_the_near_atoms_muB": 0.0, "shift_of_the_oxide's_bands_eV_by_distance_from_that_interface": {"5 Å": -0.36, "9 Å": -0.34, "12 Å": -0.26, "15 Å": -0.18, "18 Å": -0.1}}, "r²SCAN": {"oxide_edges_nearest_the_defect_in_the_clean_stack_eV": {"valence": -2.65, "conduction": 1.93}, "those_edges_as_the_layer_of_defects_shifts_them_eV": {"valence": -3.0, "conduction": 1.58}, "peaks_that_it_adds_in_that_gap": "none found", "bader_electrons_gained_by_the_electrode": 0.71, "bader_charges": {"Hf253": 2.68, "Hf277": 2.65, "Hf273": 2.71}, "their_changes_from_the_clean_stack": {"Hf253": -0.03, "Hf277": -0.05, "Hf273": -0.04}, "spin_on_the_near_atoms_muB": 0.0, "shift_of_the_oxide's_bands_eV_by_distance_from_that_interface": {"5 Å": -0.35, "9 Å": -0.33, "12 Å": -0.26, "15 Å": -0.17, "18 Å": -0.09}}}, "run_times": ["search of the defect's forms with the learned potential PET-MAD, 5 runs (303 to 305 atoms): 111 to 562 s each on 16 vCPUs (AMD EPYC, Intel Xeon).", "relaxation with r²SCAN, 20 runs (303 to 305 atoms): 142 to 1,295 s each on 16 vCPUs (AMD EPYC, Intel Xeon).", "single point with r²SCAN, 11 runs (303 to 305 atoms): 286 to 2,496 s each on 32 vCPUs (AMD EPYC, AMD EPYC 9755).", "relaxation with r²SCAN, 4 runs (303 atoms): 1,847 to 3,321 s each on 32 vCPUs (Intel Xeon).", "relaxations with a learned potential, and not DFT, 5 runs (303 to 305 atoms): 11 to 13 s each on one shared H100.", "single point with r²SCAN (303 atoms): 20 s on one H100.", "single point with HSE06, 6 runs (303 to 305 atoms): 528 to 1,421 s each on one H200.", "relaxation with HSE06 (304 atoms): 57 s on one H200.", "relaxation with HSE06, 2 runs (303 atoms): 245 to 364 s each on one H100.", "single point with HSE06 (303 atoms): 367 s on one H100.", "single point with LAK, 5 runs (303 to 305 atoms): 719 to 1,458 s each on 32 vCPUs (AMD EPYC).", "single point with LAK (303 atoms): 47 s on one H100.", "survey of an interstitial's places with the learned potential PET-MAD, 2 runs (305 atoms): 151 to 242 s each on 16 vCPUs (Intel Xeon).", "single point with PBEsol, 5 runs (303 to 305 atoms): 434 to 778 s each on 32 vCPUs (AMD EPYC, Intel Xeon)."]}